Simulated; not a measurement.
{"material": "Hf0.5Zr0.5O2 with Sc on 6.25% of the cation sites and Ta on 6.25% of the cation sites, stress-free", "series": ["Hf0.5Zr0.5O2 with 2 X on cation sites and 2 Ta on cation sites, in a cell of 32 formula units, stress-free: the element X changes", "Hf0.5Zr0.5O2 with 2 Sc on cation sites and 2 X on cation sites, in a cell of 32 formula units, stress-free: the element X changes", "Hf0.5Zr0.5O2 with n Sc on cation sites and n Ta on cation sites, in a cell of 32 formula units, stress-free: the number n changes", "Fluorite oxides with 2 Sc on cation sites and 2 Ta on cation sites, in a cell of 32 formula units, stress-free: the host changes"], "method": "Plane-wave PAW DFT in our DFT code, with static nuclei, in a neutral periodic cell of 32 formula units, Hf14Zr14Sc2Ta2O64. Structures were searched with the learned potential PET-MAD, which also proposed the steps, and relaxed on r²SCAN+rVV10's forces at the k-point (¼, ¼, ¼). Values in r²SCAN, PBEsol and LDA are each relaxed again in that functional, on its own lattice, and HSE06's are single points on the r²SCAN+rVV10 structures. Energies, gaps and charges are taken on four k-points that include Γ, after a search for lower electronic states, which also tries spin in the main method, and in the others if the gap is narrow. A gap is between the last filled and the first empty level there, a defect's included. The smooth cutoff is centred at 570 eV, or 510 eV in HSE06. The cell's edges are free and its angles held, but for the monoclinic phase's own. The polar phase's long axis is a, its polar and spacer layers alternate along b, and its polar axis is c. Space groups are those of the pure oxides. Each phase was tested for a plateau by relaxing its atoms further, towards 0.001 eV/Å, and then its cell if they moved, and any fall of over 0.5 meV per formula unit was kept. The cations are in one fixed quasi-random arrangement. Coordinations are Hoppe's effective ones, with their weighted bond lengths. The search for the tetragonal phase leans against forms in which Hf and Zr lose their eighth bond, and of two searches for a sevenfold phase, one that keeps it whole is preferred to one that half collapses. Two cells' levels are lined up by the mean electrostatic potential at their O atoms. There is no vibrational, surface or interface energy.", "known_errors": ["The checks against measurements give mean differences, for r²SCAN+rVV10 unless another method is named. Our marks were set beforehand. A value's is in brackets, and changes between compositions or stresses have to be within 50% of their size, with 80% going the right way.", "The polar phase's lattice constants, against measured ones of HfO2 with Ce, Y or Zr and of ZrO2: 0.6% off on 16 values (mark 1%). This met our marks.", "The HSE06 gap, against a film of Hf0.5Zr0.5O2: 6% too high on 1 value (mark 10%). This met our marks.", "The tetragonal phase's energy over the monoclinic's at 0 K, against the heats of that change in hot HfO2 and ZrO2: 28% too high on 2 values (mark 30%); the change is 98% off. This missed our marks.", "Whether the dopants with which one lab found a high remanent polarisation (Y, La, Sr, Ba, Nd, Sm and Er) favour polar over monoclinic HfO2, at 6.25%, more than those with a low one (Al, Ga, In, Mg, Co and Ni): 42 of 42 pairs go the right way. This met our marks. The order within either group wasn't tested.", "Which way HfO2's phases move with more Y, Sr, Ba, Mg or Ce, against experiment: 5 of 6 go the right way. This met our marks. The wrong one is Mg's.", "Other dopants weren't checked, nor the effects of vacancies or strain.", "VASP's r²SCAN+rVV10 differs by 6% on 23 energies (of 36 meV per formula unit on average).", "In undoped crystals, on 33 energies (of 47 meV per formula unit on average), the differences from the RPA are 6% for r²SCAN+rVV10, 33% for r²SCAN, 13% for PBEsol, 35% for LDA and 50% for HSE06.", "A doped cell's stress-free phases are searched twice, the second time harder. So a lower form may remain.", "Another quasi-random arrangement of the dopants changed 84 energies between phases by 24% on average, and 28 meV per formula unit at most."], "energy_over_the_polar_phase_meV_per_formula_unit": {"monoclinic (P2₁/c)": {"r²SCAN+rVV10": -39.6, "r²SCAN": -56.1, "PBEsol": -57.2, "LDA": -45.2, "HSE06": -66.1, "methods_agree_on_the_sign": "yes"}, "antipolar orthorhombic (Pbca)": {"r²SCAN+rVV10": -15.7, "r²SCAN": -11.6, "PBEsol": -12.9, "LDA": -15.0, "HSE06": -9.0, "methods_agree_on_the_sign": "yes"}, "tetragonal (P4₂/nmc)": {"r²SCAN+rVV10": 54.8, "r²SCAN": 55.4, "PBEsol": 52.1, "LDA": 44.3, "HSE06": 54.3, "methods_agree_on_the_sign": "yes"}, "non-polar orthorhombic (Pbcn)": {"r²SCAN+rVV10": 72.8, "r²SCAN": 31.1, "PBEsol": 71.0, "LDA": 129.3, "HSE06": 3.7, "methods_agree_on_the_sign": "yes"}}, "lowest_of_these": {"r²SCAN+rVV10": "monoclinic", "r²SCAN": "monoclinic", "PBEsol": "monoclinic", "LDA": "monoclinic", "HSE06": "monoclinic"}, "r²SCAN+rVV10_over_the_polar_phase_in_two_other_quasi_random_arrangements_searched_once_meV_per_formula_unit": [{"monoclinic": -42.2, "antipolar": -16.3, "tetragonal": 45.0, "Pbcn": 66.9}, {"monoclinic": -39.8, "antipolar": -16.8, "tetragonal": 55.2, "Pbcn": 70.1}], "changes": {"from": "Hf0.5Zr0.5O2, stress-free", "the monoclinic (P2₁/c) phase's energy over the polar phase's, in meV per formula unit": {"r²SCAN+rVV10": -0.7, "r²SCAN": -0.4, "PBEsol": -0.8, "LDA": -1.0, "HSE06": -0.5, "methods_agree_on_the_sign": "too close to tell"}, "the antipolar orthorhombic (Pbca) phase's energy over the polar phase's, in meV per formula unit": {"r²SCAN+rVV10": 1.1, "r²SCAN": 1.4, "PBEsol": 1.1, "LDA": 0.9, "HSE06": 1.5, "methods_agree_on_the_sign": "too close to tell"}, "the tetragonal (P4₂/nmc) phase's energy over the polar phase's, in meV per formula unit": {"r²SCAN+rVV10": 0.9, "r²SCAN": -1.0, "PBEsol": 1.6, "LDA": 5.1, "HSE06": 0.1, "methods_agree_on_the_sign": "too close to tell"}, "the non-polar orthorhombic (Pbcn) phase's energy over the polar phase's, in meV per formula unit": {"r²SCAN+rVV10": -15.5, "r²SCAN": -15.4, "PBEsol": -14.5, "LDA": -14.3, "HSE06": -15.8, "methods_agree_on_the_sign": "yes"}, "the polar phase's gap, in eV": {"r²SCAN+rVV10": -0.37, "r²SCAN": -0.37, "PBEsol": -0.33, "LDA": -0.35, "HSE06": -0.38, "methods_agree_on_the_sign": "yes"}, "the polar phase's last filled and first empty levels, in eV": {"HSE06": [0.05, -0.33]}}, "phases": {"polar orthorhombic (Pca2₁)": {"search": "PET-MAD relaxed 51 starts, of which 51 kept this phase, and r²SCAN+rVV10 refined 2.", "r²SCAN+rVV10": {"a_b_c_A": [5.24, 5.025, 5.052], "volume_per_cation_site_A3": 33.26, "by_element": {"Sc": {"coordination": 6.6, "bond_A": 2.153, "bader_charge_e": 2.13}, "Hf": {"coordination": 6.7, "bond_A": 2.13, "bader_charge_e": 2.73}, "Zr": {"coordination": 6.8, "bond_A": 2.143, "bader_charge_e": 2.69}, "Ta": {"coordination": 6.6, "bond_A": 2.045, "bader_charge_e": 3.04}, "O": {"coordination": 3.4, "bond_A": 2.129, "bader_charge_e": -1.35}}, "mean_anion_shifts_from_fluorite_A": {"tetragonal_along_a": 0.355, "polar_along_c": 0.286, "antipolar_along_c": 0.284}, "rms_shift_from_the_pure_phase_A": 0.05}, "r²SCAN": {"a_b_c_A": [5.257, 5.036, 5.068]}, "PBEsol": {"a_b_c_A": [5.232, 5.02, 5.046]}, "LDA": {"a_b_c_A": [5.187, 4.982, 5.003]}, "gap_eV": {"r²SCAN+rVV10": 4.21, "r²SCAN": 4.21, "PBEsol": 3.7, "LDA": 3.7, "HSE06": 5.34}}, "monoclinic (P2₁/c)": {"search": "PET-MAD relaxed 51 starts, of which 51 kept this phase, and r²SCAN+rVV10 refined 2.", "r²SCAN+rVV10": {"a_b_c_A": [5.264, 5.097, 5.193], "angles_deg": [90.0, 90.0, 99.2], "volume_per_cation_site_A3": 34.38, "by_element": {"Sc": {"coordination": 6.5, "bond_A": 2.146, "bader_charge_e": 2.13}, "Hf": {"coordination": 6.7, "bond_A": 2.126, "bader_charge_e": 2.72}, "Zr": {"coordination": 6.7, "bond_A": 2.138, "bader_charge_e": 2.68}, "Ta": {"coordination": 6.7, "bond_A": 2.045, "bader_charge_e": 3.04}, "O": {"coordination": 3.4, "bond_A": 2.127, "bader_charge_e": -1.34}}}, "r²SCAN": {"a_b_c_A": [5.3, 5.121, 5.189], "angles_deg": [90.0, 90.0, 99.5]}, "PBEsol": {"a_b_c_A": [5.271, 5.1, 5.18], "angles_deg": [90.0, 90.0, 99.6]}, "LDA": {"a_b_c_A": [5.215, 5.054, 5.148], "angles_deg": [90.0, 90.0, 99.6]}, "gap_eV": {"r²SCAN+rVV10": 4.04, "r²SCAN": 4.03, "PBEsol": 3.51, "LDA": 3.51, "HSE06": 5.14}, "last_filled_and_first_empty_levels'_shifts_from_the_polar_phase_eV": {"HSE06": [0.02, -0.18]}}, "antipolar orthorhombic (Pbca)": {"search": "PET-MAD relaxed 51 starts, of which 51 kept this phase, and r²SCAN+rVV10 refined 2.", "r²SCAN+rVV10": {"a_b_c_A": [5.226, 4.998, 5.055], "volume_per_cation_site_A3": 33.01, "by_element": {"Sc": {"coordination": 6.8, "bond_A": 2.163, "bader_charge_e": 2.14}, "Hf": {"coordination": 6.8, "bond_A": 2.133, "bader_charge_e": 2.73}, "Zr": {"coordination": 6.8, "bond_A": 2.145, "bader_charge_e": 2.69}, "Ta": {"coordination": 6.8, "bond_A": 2.051, "bader_charge_e": 3.04}, "O": {"coordination": 3.4, "bond_A": 2.131, "bader_charge_e": -1.35}}}, "r²SCAN": {"a_b_c_A": [5.236, 5.011, 5.069]}, "PBEsol": {"a_b_c_A": [5.22, 4.992, 5.048]}, "LDA": {"a_b_c_A": [5.181, 4.953, 5.005]}, "gap_eV": {"r²SCAN+rVV10": 4.19, "r²SCAN": 4.18, "PBEsol": 3.67, "LDA": 3.68, "HSE06": 5.33}, "last_filled_and_first_empty_levels'_shifts_from_the_polar_phase_eV": {"HSE06": [-0.12, -0.14]}}, "tetragonal (P4₂/nmc)": {"search": "PET-MAD relaxed 51 starts, of which 51 kept this phase, and r²SCAN+rVV10 refined 2.", "r²SCAN+rVV10": {"a_b_c_A": [5.187, 5.06, 5.056], "volume_per_cation_site_A3": 33.17, "by_element": {"Sc": {"coordination": 6.3, "bond_A": 2.154, "bader_charge_e": 2.14}, "Hf": {"coordination": 6.5, "bond_A": 2.131, "bader_charge_e": 2.74}, "Zr": {"coordination": 6.7, "bond_A": 2.151, "bader_charge_e": 2.7}, "Ta": {"coordination": 5.7, "bond_A": 2.004, "bader_charge_e": 3.03}, "O": {"coordination": 3.2, "bond_A": 2.131, "bader_charge_e": -1.35}}, "rms_shift_from_the_pure_phase_A": 0.13, "share_of_Hf_and_Zr_with_eight_bonds_of_those_that_vacancies_allow": 1}, "r²SCAN": {"a_b_c_A": [5.212, 5.071, 5.067]}, "PBEsol": {"a_b_c_A": [5.173, 5.053, 5.05]}, "LDA": {"a_b_c_A": [5.107, 5.013, 5.009]}, "gap_eV": {"r²SCAN+rVV10": 4.39, "r²SCAN": 4.4, "PBEsol": 3.89, "LDA": 3.84, "HSE06": 5.54}, "last_filled_and_first_empty_levels'_shifts_from_the_polar_phase_eV": {"HSE06": [-0.16, 0.05]}}, "non-polar orthorhombic (Pbcn)": {"search": "PET-MAD relaxed 51 starts, of which 51 kept this phase, and r²SCAN+rVV10 refined 2.", "r²SCAN+rVV10": {"a_b_c_A": [5.695, 4.926, 5.199], "volume_per_cation_site_A3": 36.46, "by_element": {"Sc": {"coordination": 5.9, "bond_A": 2.107, "bader_charge_e": 2.15}, "Hf": {"coordination": 5.8, "bond_A": 2.079, "bader_charge_e": 2.73}, "Zr": {"coordination": 5.8, "bond_A": 2.094, "bader_charge_e": 2.7}, "Ta": {"coordination": 5.7, "bond_A": 1.985, "bader_charge_e": 3.05}, "O": {"coordination": 2.9, "bond_A": 2.079, "bader_charge_e": -1.35}}}, "r²SCAN": {"a_b_c_A": [5.729, 4.925, 5.219]}, "PBEsol": {"a_b_c_A": [5.696, 4.923, 5.192]}, "LDA": {"a_b_c_A": [5.586, 4.921, 5.126]}, "gap_eV": {"r²SCAN+rVV10": 4.69, "r²SCAN": 4.68, "PBEsol": 4.19, "LDA": 4.17, "HSE06": 5.83}, "last_filled_and_first_empty_levels'_shifts_from_the_polar_phase_eV": {"HSE06": [-0.39, 0.1]}}}, "r²SCAN+rVV10_structure_of_the_polar_phase": {"cell_A": [[10.48, 0.0, 0.0], [0.0, 10.05, 0.0], [0.0, 0.0, 10.105]], "fractional_positions": {"Sc": "0.0163 0.0088 0.0017; 0.5191 0.5039 0.5021", "Hf": "0.0173 0.0096 0.4991; 0.9847 0.2383 0.7498; 0.0147 0.5086 0.5005; 0.9837 0.7438 0.2522; 0.2682 0.2423 0.4984; 0.2659 0.7402 0.5002; 0.4853 0.2445 0.2542; 0.4846 0.2412 0.7501; 0.5166 0.5083 0.9993; 0.4848 0.7384 0.2504; 0.7361 0.0097 0.7534; 0.7670 0.2405 0.0002; 0.7663 0.2413 0.5013; 0.7684 0.7447 0.0010", "Zr": "0.9841 0.2398 0.2490; 0.0135 0.5089 0.0002; 0.9821 0.7443 0.7524; 0.2334 0.0086 0.2474; 0.2330 0.0095 0.7503; 0.2632 0.2402 0.9971; 0.2339 0.5072 0.7495; 0.2659 0.7443 0.9968; 0.5149 0.0089 0.0016; 0.5145 0.0082 0.4976; 0.7353 0.0102 0.2485; 0.7329 0.5094 0.2516; 0.7329 0.5070 0.7490; 0.7637 0.7410 0.4996", "Ta": "0.2332 0.5106 0.2497; 0.4843 0.7377 0.7459", "O": "0.1334 0.1483 0.1264; 0.1186 0.1450 0.3759; 0.1329 0.1455 0.6235; 0.1196 0.1479 0.8729; 0.0697 0.4165 0.1881; 0.1863 0.4136 0.4240; 0.0661 0.4092 0.6791; 0.1848 0.4134 0.9328; 0.1403 0.6413 0.1301; 0.1166 0.6429 0.3740; 0.1347 0.6431 0.6240; 0.1156 0.6447 0.8769; 0.0686 0.9084 0.1837; 0.1853 0.9094 0.4325; 0.0679 0.9095 0.6776; 0.1856 0.9108 0.9290; 0.3835 0.1141 0.1265; 0.3673 0.1042 0.3753; 0.3834 0.1049 0.6253; 0.3681 0.1049 0.8755; 0.3125 0.3506 0.1878; 0.4335 0.3371 0.4319; 0.3160 0.3390 0.6796; 0.4323 0.3414 0.9299; 0.3803 0.6000 0.1263; 0.3573 0.6053 0.3692; 0.3882 0.6105 0.6256; 0.3700 0.6083 0.8715; 0.3220 0.8425 0.1739; 0.4337 0.8364 0.4302; 0.3208 0.8348 0.6846; 0.4384 0.8371 0.9210; 0.6331 0.1471 0.1259; 0.6170 0.1462 0.3756; 0.6335 0.1395 0.6267; 0.6159 0.1462 0.8762; 0.5647 0.4107 0.1793; 0.6857 0.4085 0.4302; 0.5675 0.4082 0.6844; 0.6840 0.4132 0.9339; 0.6313 0.6459 0.1227; 0.6165 0.6460 0.3748; 0.6286 0.6498 0.6297; 0.6113 0.6498 0.8720; 0.5653 0.9104 0.1835; 0.6840 0.9128 0.4344; 0.5625 0.9008 0.6870; 0.6851 0.9140 0.9348; 0.8816 0.1065 0.1244; 0.8680 0.1063 0.3757; 0.8844 0.1030 0.6249; 0.8645 0.1094 0.8725; 0.8193 0.3429 0.1782; 0.9351 0.3387 0.4335; 0.8164 0.3375 0.6812; 0.9354 0.3399 0.9306; 0.8857 0.6095 0.1261; 0.8681 0.6048 0.3764; 0.8824 0.6048 0.6254; 0.8634 0.6057 0.8768; 0.8152 0.8383 0.1833; 0.9340 0.8400 0.4311; 0.8142 0.8406 0.6823; 0.9324 0.8399 0.9308"}}, "run_times": ["one phase's search with PET-MAD, and its r²SCAN+rVV10 relaxations in our DFT code, 3 runs (96 atoms): 173 to 269 s each on 4 vCPUs (AMD EPYC).", "one phase's search with PET-MAD, and its r²SCAN+rVV10 relaxations in our DFT code, 17 runs (96 atoms): 104 to 292 s each on 8 vCPUs (AMD EPYC).", "tighter r²SCAN+rVV10 relaxations of the phases in our DFT code, 15 runs (96 atoms): 112 to 260 s each on 8 vCPUs (Intel Xeon).", "r²SCAN+rVV10 single points in our DFT code, with a search for lower electronic states and Bader charges (96 atoms): 2,635 s on 16 vCPUs (Intel Xeon).", "the phases, bands and saddle relaxed again in r²SCAN, in our DFT code, with steps from PET-MAD (96 atoms): 2,676 s on 8 vCPUs (AMD EPYC).", "tighter r²SCAN relaxations of the phases in our DFT code (96 atoms): 350 s on 8 vCPUs (AMD EPYC).", "r²SCAN single points in our DFT code, with a search for lower electronic states (96 atoms): 562 s on 16 vCPUs (AMD EPYC).", "the phases, bands and saddle relaxed again in PBEsol, in our DFT code, with steps from PET-MAD (96 atoms): 1,415 s on 8 vCPUs (AMD EPYC).", "tighter PBEsol relaxations of the phases in our DFT code (96 atoms): 270 s on 8 vCPUs (AMD EPYC).", "PBEsol single points in our DFT code, with a search for lower electronic states (96 atoms): 138 s on 16 vCPUs (AMD EPYC).", "the phases, bands and saddle relaxed again in LDA, in our DFT code, with steps from PET-MAD (96 atoms): 1,762 s on 8 vCPUs (AMD EPYC).", "tighter LDA relaxations of the phases in our DFT code (96 atoms): 222 s on 8 vCPUs (AMD EPYC).", "LDA single points in our DFT code, with a search for lower electronic states (96 atoms): 142 s on 16 vCPUs (AMD EPYC).", "HSE06 single points in our DFT code, with a search for lower electronic states (96 atoms): 87 s on one H200.", "r²SCAN+rVV10 single points in our DFT code, with a search for lower electronic states, 3 runs (96 atoms): 123 to 146 s each on 16 vCPUs (AMD EPYC).", "HSE06 single points in our DFT code, with a search for lower electronic states (96 atoms): 88 s on one H100."]}